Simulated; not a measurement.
{"formula": "LiMgBi", "space_group": "F-43m", "property": "Bader charges", "method": {"name": "r²SCAN+rVV10, with Bader's analysis of the density", "program": "our DFT code", "known_error": "In our tests on over 100 crystals, our DFT code's and VASP's mean charges of an element differed by 0.01 e in the median, and by about 0.3 e at most, in perchlorates, where our DFT code's match a calculation with all the electrons."}, "notes": ["A Bader charge is not an oxidation state: in a salt it's usually smaller, and in an alloy it also counts how the atoms share the space.", "Our own script averages the atoms' charges, and gives any maximum of the density on a bond between two like atoms of a non-metal or metalloid to those atoms.", "The values leave out spin–orbit coupling.", "The remaining notes are on the crystal's structure and ground state.", "The ground state's two gaps alone don't show whether spin–orbit coupling has inverted the bands.", "Without spin–orbit coupling, the gap in r²SCAN+rVV10 of a compound of Pb, Bi or Po can be far wider than the real one, as it is in PbTe and Bi₂Te₃.", "With spin–orbit coupling a gap in r²SCAN+rVV10 is usually too narrow, unless the bands are inverted, so it needn't be nearer the real one than the gap without."], "values": {"mean_charges_e": {"Li": 0.87, "Mg": 1.52, "Bi": -2.39}, "mean_basin_volumes_Å3": {"Li": 4.2, "Mg": 8.5, "Bi": 64.2}}, "structure": {"cell": {"a": 6.751}, "sites": [["Li", "4a", 0, 0, 0], ["Mg", "4b", 0.5, 0.5, 0.5], ["Bi", "4c", 0.25, 0.25, 0.25]], "relaxed_in": "r²SCAN+rVV10", "starting_structure": "a calculated one from the Materials Project"}, "ground_state": {"method": "r²SCAN+rVV10", "program": "our DFT code", "energy_above_hull_meV_per_atom": 0, "magnetic_order": "none"}, "run_times": {"this_property": ["Our DFT code, r²SCAN+rVV10 single point with Bader charges (3 atoms, 8×8×8 k-mesh): 3 s on 4 vCPUs (AMD EPYC)."]}}